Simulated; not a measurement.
{"formula": "Sm3Os", "space_group": "Pnma", "property": "optical response and colour of a metal", "method": {"name": "r²SCAN", "program": "our DFT code", "known_error": "In our tests on 21 metals, its reflectance near 633 nm missed the measured one by 4 percentage points in the median, but by 19 to 28 in copper, TiN and AuAl₂, and in an earlier test by 38 in VN."}, "notes": ["The spectrum is that of independent particles, without local fields or spin–orbit coupling. The free electrons' damping isn't calculated, but taken as 0.1 eV. The transitions between bands are smeared by 0.1 eV, and their lifetimes, which would smooth peaks and dips, are left out.", "A reflectance is a flat surface's at normal incidence, and the colour is that of its mirror reflection in daylight. They and ε are means over polarisations. The film is free-standing and has that mean ε, and the sunlight is AM1.5G. The sphere is far smaller than the wavelength, and a value for a range is a mean over photon energy.", "The 4f electrons of Sm are held in the core, so every transition from or to them is missing.", "The lowest plasmon is taken as the first energy at which ε₁ rises through zero with an ε₂ under 2, or under 5 if that zero is sharp. The strongest peak of energy loss can lie far higher. Over 8 eV ε₁ often grazes zero, so the plasmon can be many eV wide, and another zero could have counted. Its energy hasn't been tested against measurement.", "The remaining notes are on the crystal's structure and ground state.", "Sm is calculated as trivalent, with its 4f electrons held in the core, so their moment and levels are left out. Its PAW file is pslibrary's, regenerated with an added f projector that was set by agreement with VASP.", "The ground state's values with spin–orbit coupling are our DFT code's without it, plus the changes that VASP finds in r²SCAN, since our DFT code can't add it with our PAW files that hold 4f electrons in the core."], "structure": {"cell": {"a": 7.435, "b": 9.354, "c": 6.502}, "sites": [["Sm", "4c", 0.0456, 0.25, 0.1345], ["Sm", "8d", 0.1735, 0.0657, 0.6718], ["Os", "4c", 0.3875, 0.25, 0.9611]], "relaxed_in": "r²SCAN", "starting_structure": "a calculated one from the Materials Project"}, "values": {"unscreened_plasma_energy_of_free_electrons_eV": 2.05, "least_unscreened_plasma_energy_over_polarisations_eV": 1.94, "polarisation_of_plasmon_and_onset": "along a", "lowest_plasmon_eV": 12.88, "interband_onset_eV": null, "reflectance_percent": {"450 nm": 57, "550 nm": 54, "633 nm": 54, "650 nm": 54}, "permittivity_at_633_nm": {"ε1": 2.1, "ε2": 23}, "interband_ε2": {"0.5 eV": 73, "0.75 eV": 55, "1 eV": 41, "1.25 eV": 27, "1.5 eV": 23, "2 eV": 22, "3 eV": 16, "5 eV": 6.0}, "colour_CIELAB": {"L*": 79, "a*": 0, "b*": -2, "C*": 2}, "sunlight_absorbed_by_an_opaque_piece_percent": 42, "daylight_through_a_10_nm_film_percent": 20, "width_of_hyperbolic_range_eV": 0.0, "absorption_of_a_small_sphere_in_water_um2_per_um3": {"400 to 700 nm": 13, "700 to 1350 nm": 5.3}, "mean_interband_ε2_from_800_to_2500_nm": 42}, "ground_state": {"method": "r²SCAN", "program": "our DFT code", "energy_above_hull_meV_per_atom": 0, "magnetic_order_without_4f_moments": "none"}, "notes_on_the_results": {"notes": ["The free electrons' plasma energy is 2.05 eV (2.2 along a, 2.0 along b and 1.9 along c). The plasmon is given for light polarised along a, where the crystal conducts best. That polarisation's ε₁ first rises through zero at 0.28 eV, but with an ε₂ of 117 that is too damped to count as a plasmon. The lowest zero that is sharp, or has little loss, is the plasmon at 12.88 eV.", "For light polarised along a, the ε₂ of the transitions between bands is already over 1 at 0.3 eV, the lowest energy that is looked at, so no onset is given. A clear window, in which it stays under 1 just above the plasmon, is looked for only where the plasmon lies under 5 eV.", "At 633 nm, depending on the polarisation, it reflects 57% along a, 52% along b and 53% along c, a contrast of 6 points by the unrounded values.", "The absorption of a small sphere of it in water has no strong, clear peak between 0.5 and 5 eV, but rises to 87 μm² per μm³ by 5 eV. The sphere's plasmon needs ε₁ near −3.5 and a small ε₂.", "From 0.3 eV, the lowest energy that is looked at, to 0.94 eV, ε₁ is negative for one polarisation and positive for another, and that is the widest of several such stretches. But to count as hyperbolic it has to be larger in size than ε₂ in both, and no such range is 0.05 eV wide. Within that stretch it comes nearest at 0.76 eV, where ε is 8.9 + 58i along a, 8.2 + 50i along b and −9.8 + 60i along c."]}, "run_times": {"this_property": ["Our DFT code, r²SCAN single point with independent-particle optics (16 atoms, 144 k-points, 203 empty bands): 30 min on 16 vCPUs (AMD EPYC)."]}}